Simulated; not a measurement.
{"formula": "AgMgGaTe3", "space_group": "Cm", "property": "relaxed structure and formation energy", "method": {"name": "r²SCAN+rVV10", "program": "dft", "known_error": "On compounds with a large volume per atom in our tests, it missed measured formation enthalpies by 0.06 eV per atom and volumes by 1.7% on average. Its competing phases and elements may have used one too. Put on one zero, their energies agreed within 0.13 meV per atom in nine of ten, but about one magnetic run in fifty ended in another state."}, "notes": ["A learned potential took the relaxation's first steps, and DFT finished it. No distortion of lower symmetry was looked for, except any that an order of spins or orbitals brings, so the crystal may be unstable against one.", "The values with spin–orbit coupling rest on a further run, with no atom moved. All the others leave it out.", "The hull is built from a list of measured and predicted phases of these elements, in the same method. Most of those were relaxed by a learned potential and then loosely by DFT, which in a few left the potential's cell as it was.", "In our tests the cohesive energies of 22 transition metals missed by 0.4 eV per atom on average, and a compound carries its elements' errors in proportion.", "A label such as Te1 counts that element's sites, in the structure's order.", "The formation energy is relative to fcc Ag, hcp Mg, α-Ga and trigonal Te.", "Our list of phases has no other structure of this formula, so none was compared.", "r²SCAN+rVV10 puts Cu's and Ag's filled d levels too high, so such a compound's gap is typically 0.6 to 1.1 eV too narrow, and can close."], "caution": "Some of these results are doubtful; see the notes after them.", "structure": {"cell": {"a": 14.784, "b": 4.408, "c": 6.409, "beta": 115.9}, "sites": [["Ag", "2a", 0, 0, 0], ["Mg", "2a", 0.328, 0, 0.3292], ["Ga", "2a", 0.6594, 0, 0.6423], ["Te", "2a", 0.1619, 0, 0.8896], ["Te", "2a", 0.4988, 0, 0.2574], ["Te", "2a", 0.8239, 0, 0.5852]], "relaxed_in": "r²SCAN+rVV10", "before_relaxation": {"source": "a calculated one, made by putting other elements into a structure from the Materials Project or the Crystallography Open Database and relaxing it with the learned potential PET-OMat", "space_group": "Cm", "cell": {"a": 14.988, "b": 4.515, "c": 6.431, "beta": 115.38}, "sites": [["Ag", "2a", 0, 0, 0], ["Mg", "2a", 0.3293, 0, 0.3242], ["Ga", "2a", 0.6612, 0, 0.64], ["Te", "2a", 0.1627, 0, 0.8871], ["Te", "2a", 0.5006, 0, 0.2528], ["Te", "2a", 0.826, 0, 0.58]]}}, "values": {"formation_energy_eV_per_atom": -0.513, "energy_above_hull_meV_per_atom": 31, "cohesive_energy_eV_per_atom": 3.1, "band_gap_eV": 0.6, "gap_is_direct": false, "least_direct_gap_eV": 0.63, "density_g_per_cm3": 5.17, "volume_Å3_per_atom": 31.31, "magnetic_order": "none", "formation_energy_with_spin_orbit_eV_per_atom": -0.505, "band_gap_with_spin_orbit_eV": 0.55, "least_direct_gap_with_spin_orbit_eV": 0.55, "dimensions_of_bonding": 3, "is_polar": true, "nearest_neighbours_Å": {"Ga–Te": 2.57, "Ag–Te": 2.76, "Mg–Te": 2.76}, "neighbours": {"Ag": "4 Te (2 at 2.76, 1 at 2.78 and 1 at 2.79 Å) [AgTe₄ tetrahedron, angles 106 to 113°]", "Mg": "4 Te (3 at 2.76 and 1 at 2.81 Å) [MgTe₄ tetrahedron]", "Ga": "4 Te (1 at 2.57, 1 at 2.61 and 2 at 2.71 Å) [GaTe₄ tetrahedron]", "Te1": "2 Ga at 2.71 Å, 1 Ag at 2.78 Å and 1 Mg at 2.81 Å", "Te2": "1 Ga at 2.57 Å, 2 Ag at 2.76 Å and 1 Mg at 2.76 Å", "Te3": "1 Ga at 2.61 Å, 2 Mg at 2.76 Å and 1 Ag at 2.79 Å"}, "lowest_mixture_of_other_formulas": [{"formula": "AgGaTe2", "space_group": "I-42d", "share_of_atoms": 0.667, "formation_energy_eV_per_atom": -0.301, "structure_is_from": "the Materials Project"}, {"formula": "MgTe", "space_group": "P6_3mc", "share_of_atoms": 0.333, "formation_energy_eV_per_atom": -1.029, "structure_is_from": "the Materials Project"}], "energy_above_that_mixture_meV_per_atom": 31}, "notes_on_the_results": {"notes": ["With a gap as narrow as this crystal's, r²SCAN+rVV10 can put the wrong valley lowest, as it does in Ge.", "Through its 4 Te, Ag shares corners with 2 Ag (Ag–Te–Ag 106°), 5 Mg and 5 Ga. Through its 4 Te, Mg shares corners with 5 Ag, 2 Mg (Mg–Te–Mg 106°) and 5 Ga. Through its 4 Te, Ga shares corners with 5 Ag, 5 Mg and 2 Ga (Ga–Te–Ga 109°).", "No moments survive from a start with parallel spins.", "The band gap is indirect, from the zone-boundary point k = (1, 0, 0) to Γ. The least direct gap lies at Γ. Here k is in the reciprocal axes of the conventional cell."]}, "run_times": {"relaxation_and_ground_state": ["r²SCAN+rVV10 single point, 3 runs (6 atoms): from 11 s (64 k-points) to 21 s (192 k-points) on 4 vCPUs (AMD EPYC), summing to 49 s.", "r²SCAN+rVV10 relaxation (6 atoms, 120 k-points, 7 steps): 8 s on 16 vCPUs (AMD EPYC).", "r²SCAN+rVV10 single point with band energies (6 atoms, 135 k-points, bands at 164 k-points): 12 s on 16 vCPUs (AMD EPYC).", "r²SCAN+rVV10 single point with band energies (6 atoms, 135 k-points, bands at 10 k-points): 14 s on 4 vCPUs (AMD EPYC).", "r²SCAN+rVV10+SOC single point with band energies (6 atoms, 64 k-points, bands at 10 k-points): 14 s on 16 vCPUs (AMD EPYC).", "Together these used 13 vCPU-minutes."]}}